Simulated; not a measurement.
{"material": "amorphous HfSiO₄", "defect": "Ce in place of Si", "method": "These results are calculated by density functional theory, in the hybrid HSE06 unless a key names another functional. The film is modelled by 6 periodic cells, with no surface, which were chosen from 8 for a low energy, a wide gap and few dangling bonds. First the learned potential PET-MAD-S 1.6 quenched them from the melt at about 70 K/ps, with springs to keep hot anions from pairing. r²SCAN then aged each by keeping whichever of over 100 local disturbances lowered it, and r²SCAN+rVV10 relaxed it to zero stress. Plain r²SCAN then relaxed its atoms once more. Each site is a random Si atom of a cell. The film only relaxes about the defect, and isn't melted or annealed with it, so an impurity that was there during growth may be bonded otherwise. Our plane-wave PAW DFT code relaxed each charge at fixed volume and spin, first in r²SCAN (500 eV) from distorted starts and from the neighbouring charges' structures, and then in HSE06 (450 eV) from the best of those, at Γ. Spin–orbit coupling and zero-point motion are left out. Charged cells have Kumagai and Oba's correction, and vertical levels that of Gake et al., both in our own code, with the film's dielectric constants from perturbation theory in r²SCAN, at Γ in one to three of its cells.", "known_error": "In our tests, mostly on vacancies, H and main-group guests in oxides and nitrides, a site's thermodynamic level in HSE06 moved by 0.05 eV in VASP at the same structures (root mean square), by 0.2 in a cell four times as large, and by 0.2 with 60% more starts, which moved a mean of six sites by 0.1. Most hardly moved, and a few by 1 eV or more. Those starts moved HSE06's vertical levels by 0.4 eV, and formation energies in both HSE06 and r²SCAN by 0.2, apart from two sites in Si₃N₄. Where we compared them, HSE06's gaps of such cells lay from about 1.5 eV under measured ones (SiO₂ and AlN) to about 1 over (Nb₂O₅), so whether a level near an edge is in a real film's gap isn't settled.", "check_against_measurements": "In HSE06, eleven vertical levels in amorphous oxides were 0.9 eV from measured absorption, photoemission and detrapping energies (root mean square), which misses our bar of 0.6, though an absorption also has the attraction that these leave out. The error in a change was 1.2 eV, against 2.1 for predicting none. HSE06's thermodynamic levels in two silicate glasses failed against redox potentials in melts: under 80% of pairs were in order, and changes were worse than predicting none. A melt compensates each charge and these cells don't, and the errors follow the defect's charge, by about 1 eV for each unit.", "definitions": "A level is the Fermi level at which two relaxed charges are equal in energy, whatever barrier lies between them. A vertical level keeps the atoms of its first charge, and has no attraction between electron and hole. Each method's edges are its own highest filled and lowest empty levels of the same cell with nothing added. They can be tail states, and they and the film's own traps can lie on the miscoordinated atoms that a fast quench leaves. U is the level at which a charge gains an electron less that at which it loses one. It is given only at sites where every carrier is on or beside the defect, and the spin on the Ce changes in both steps with no bond between anions made or broken, so its mean needn't be the difference of the mean levels. A carrier counts as spread if under about half of it lies in a sphere of 15 atoms' volume. So small a cell can't hold a shallow, hydrogen-like state. A state with no unpaired electron is spin-restricted. Each method has its own state of each charge, which is the lowest that it found, except that one with a spread carrier has to be 0.7 eV lower to count, and one with a carrier trapped elsewhere 0.5 eV. Charges that weren't tried can be lower, as the film itself can trap further carriers. A bond is any contact within 0.45 Å of the covalent radii's sum that no third atom bridges at over 80°. Formation energies have the Fermi level at the method's own valence edge, and exchange atoms with fcc Ce and Si. They leave out what the glass itself gained, where undoing the defect shows a gain. If the Ce held all the change, its formal valence would be the charge plus 4.", "charges_tried": ["+1", "0", "−1"], "sites": 6, "levels": [{"charges": "+1/0", "above_valence_edge_in_hse06_ev": {"mean": 0.72, "standard_deviation": 0.16, "sites": 6}, "below_conduction_edge_in_hse06_ev": {"mean": 5.22, "standard_deviation": 0.13, "sites": 6}, "above_valence_edge_by_site_in_hse06_ev": [0.49, 0.72, 0.89, 0.91, 0.63, 0.69], "above_valence_edge_where_all_carriers_are_on_or_beside_the_defect_in_hse06_ev": {"mean": 0.7, "standard_deviation": 0.21, "sites": 3}, "above_valence_edge_in_r2scan_ev": {"mean": 0.0, "standard_deviation": 0.14, "sites": 6}, "notes_on_hse06": ["At 3 of the 6 sites the spin changes on the atoms beside the Ce, and hardly on the Ce itself.", "At 3 of the 6 sites a carrier lies mainly on the film's atoms beyond the defect's first neighbours at charge +1, in a trap that the film has anyway or that the defect made."]}, {"charges": "0/−1", "above_valence_edge_in_hse06_ev": {"mean": 3.38, "standard_deviation": 0.41, "sites": 6}, "below_conduction_edge_in_hse06_ev": {"mean": 2.56, "standard_deviation": 0.47, "sites": 6}, "above_valence_edge_by_site_in_hse06_ev": [3.4, 2.78, 3.29, 3.61, 3.2, 4.01], "above_valence_edge_in_r2scan_ev": {"mean": 2.94, "standard_deviation": 0.37, "sites": 6}}], "vertical_levels": [{"from_charge": "+1", "to_charge": "0", "above_valence_edge_in_hse06_ev": {"mean": 2.7, "standard_deviation": 0.08, "sites": 3}, "below_conduction_edge_in_hse06_ev": {"mean": 3.19, "standard_deviation": 0.04, "sites": 3}, "above_valence_edge_by_site_in_hse06_ev": [2.69, null, null, 2.77, null, 2.62], "notes_on_hse06": ["At 3 of the 6 sites there is no value, as a carrier lay away from the defect, the orbital nearest the gap wasn't the defect's, the changed state wasn't found on it, or a calculation failed. The mean leaves such sites out."]}, {"from_charge": "0", "to_charge": "+1", "above_valence_edge_in_hse06_ev": {"mean": -0.35, "sites": 1}, "below_conduction_edge_in_hse06_ev": {"mean": 6.2, "sites": 1}, "above_valence_edge_by_site_in_hse06_ev": [null, null, null, null, null, -0.35], "notes_on_hse06": ["At 5 of the 6 sites there is no value, as a carrier lay away from the defect, the orbital nearest the gap wasn't the defect's, the changed state wasn't found on it, or a calculation failed. The mean leaves such sites out.", "At 1 of the 6 sites it lies within the valence band."]}, {"from_charge": "0", "to_charge": "−1", "above_valence_edge_in_hse06_ev": {"mean": 4.8, "standard_deviation": 0.45, "sites": 6}, "below_conduction_edge_in_hse06_ev": {"mean": 1.13, "standard_deviation": 0.5, "sites": 6}, "above_valence_edge_by_site_in_hse06_ev": [4.79, 4.16, 4.61, 5.15, 4.68, 5.44]}, {"from_charge": "−1", "to_charge": "0", "above_valence_edge_in_hse06_ev": {"mean": 2.01, "standard_deviation": 0.38, "sites": 6}, "below_conduction_edge_in_hse06_ev": {"mean": 3.93, "standard_deviation": 0.43, "sites": 6}, "above_valence_edge_by_site_in_hse06_ev": [2.06, 1.46, 2.03, 2.13, 1.78, 2.6]}], "states_in_hse06": [{"charge": "+1", "sites_by_where_its_carriers_lie": {"on or beside the defect": 3, "some trapped elsewhere in the film": 3}, "sites_where_it_is_the_lowest_of_the_charges_tried_somewhere_in_the_gap": 6, "sites_by_unpaired_electrons": {"1": 6}, "sites_by_element_with_most_spin": {"O": 6}, "the_guests_spin_and_bonds_are_of": "the 3 of these sites with no carrier elsewhere", "spin_on_the_added_Ce_where_the_state_has_unpaired_electrons": {"mean": -0.02, "standard_deviation": 0.0, "sites": 3}, "bonds_of_the_added_Ce": {"O": {"mean_number": 6.0, "mean_length_angstrom": 2.32}}, "formation_energy_in_r2scan_ev": {"mean": -0.31, "standard_deviation": 1.09, "sites": 6}}, {"charge": "0", "sites_where_it_is_the_lowest_of_the_charges_tried_somewhere_in_the_gap": 6, "sites_by_unpaired_electrons": {"0": 6}, "bonds_of_the_added_Ce": {"O": {"mean_number": 6.5, "mean_length_angstrom": 2.38}}, "formation_energy_in_r2scan_ev": {"mean": -0.32, "standard_deviation": 0.98, "sites": 6}}, {"charge": "−1", "sites_by_where_its_carriers_lie": {"on or beside the defect": 6}, "sites_where_it_is_the_lowest_of_the_charges_tried_somewhere_in_the_gap": 6, "sites_by_unpaired_electrons": {"1": 6}, "sites_by_element_with_most_spin": {"Ce": 6}, "spin_on_the_added_Ce_where_the_state_has_unpaired_electrons": {"mean": 0.99, "standard_deviation": 0.0, "sites": 6}, "bonds_of_the_added_Ce": {"O": {"mean_number": 6.5, "mean_length_angstrom": 2.48}}, "formation_energy_in_r2scan_ev": {"mean": 2.63, "standard_deviation": 1.21, "sites": 6}}], "film": {"cells": 6, "atoms_in_a_cell": {"Hf": 18, "O": 72, "Si": 18}, "atoms_of_all_its_cells_by_number_of_bonds_in_r2scan": {"Hf": {"5": 20, "6": 59, "7": 25, "8": 4}, "O": {"2": 219, "3": 196, "4": 17}, "Si": {"4": 107, "5": 1}}, "density_in_r2scan_rvv10_g_per_cm3": 5.42, "static_dielectric_constant_in_r2scan": 9.19, "electronic_dielectric_constant_in_r2scan": 3.09, "gap_in_hse06_ev": 5.94, "gap_in_r2scan_ev": 4.77, "cells_found_to_trap_one_hole_stably_with_nothing_added_in_hse06": "6 of 6", "level_of_that_hole_above_valence_edge_in_hse06_ev": {"mean": 0.82, "standard_deviation": 0.19, "sites": 6}, "cells_found_to_trap_one_electron_stably_with_nothing_added_in_hse06": "6 of 6", "level_of_that_electron_above_valence_edge_in_hse06_ev": {"mean": 5.36, "standard_deviation": 0.13, "sites": 6}}, "run_times": ["a batch of r²SCAN relaxations in our DFT code, 79 runs (108 atoms): 13 to 7,236 s each on 16 vCPUs (AMD EPYC).", "a batch of HSE06 relaxations in our DFT code, 35 runs (108 atoms): 52 to 23,100 s each on 16 vCPUs (AMD EPYC).", "a batch of HSE06 single points in our DFT code, 6 runs (108 atoms): 1,310 to 5,524 s each on 16 vCPUs (AMD EPYC)."]}